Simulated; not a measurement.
{"formula": "Cs3Ba2UTe6", "space_group": "C2/m", "property": "refractive index and optical absorption", "method": {"name": "r²SCAN+rVV10 by independent particles, moved to HSE06's gap, without excitons, local fields, phonons or spin–orbit coupling", "program": "dft", "known_error": "We have no test on magnets, and in our tests on 54 other crystals with direct gaps over 1.2 eV, it missed the refractive index measured below the gap by 3% on average."}, "notes": ["Spin–orbit coupling, which is left out, splits a partly filled f shell, and may change the gap and this spectrum markedly.", "The onsets share the error of HSE06's gap. We have no test on such magnets, and in our tests on four magnetic dioxides of actinides HSE06 missed the measured gap by 0.3 eV on average.", "The remaining notes are on the crystal's structure and ground state.", "A partly filled 5f shell has several states in r²SCAN, and a calculation can end in one that is up to 0.1 eV per atom above the lowest, with another gap and another ranking of the magnetic orders.", "The ground state's moments on uranium are the spins alone, without the orbital moments that spin–orbit coupling brings. The real moments on uranium, and their order, may be quite different, or they may vanish.", "With moments on an open 5f shell, the gap in r²SCAN+rVV10 was typically one to two thirds of HSE06's in our tests, both without spin–orbit coupling, which may narrow them.", "r²SCAN+rVV10 can choose the wrong magnetic order, or give one to a crystal that really has none."], "caution": "Some of these results are doubtful; see the notes after them.", "structure": {"cell": {"a": 8.462, "b": 14.577, "c": 9.179, "beta": 107.77}, "sites": [["Cs", "2a", 0, 0, 0], ["Cs", "4g", 0, 0.3212, 0], ["Ba", "4h", 0, 0.165, 0.5], ["U", "2d", 0, 0.5, 0.5], ["Te", "4i", 0.278, 0, 0.7046], ["Te", "8j", 0.2126, 0.353, 0.6986]], "relaxed_in": "r²SCAN+rVV10", "starting_structure": "a calculated one from the Alexandria database"}, "values": {"refractive_index_at_long_wavelengths": 2.4, "electronic_permittivity": 5.78, "refractive_index_at_589_nm": 2.59, "refractive_index_at_589_nm_by_polarisation": {"along b": 2.49, "at 29° from c": 2.5, "at 11° from a": 2.78}, "birefringence_at_long_wavelengths": 0.085, "birefringence_at_589_nm": 0.285, "abbe_number": null, "onset_of_direct_absorption_at_1_per_μm_eV": 1.5, "onset_above_band_gap_eV": 0.08, "onset_of_direct_absorption_at_10_per_μm_eV": 1.79, "direct_absorption_at_589_nm_per_μm": 8.7, "efficiency_of_an_ideal_solar_cell_0.5_μm_thick_by_direct_absorption_percent": 29.7}, "ground_state": {"method": "r²SCAN+rVV10", "program": "dft", "energy_above_hull_meV_per_atom": 11, "magnetic_order": "antiferromagnetic"}, "notes_on_the_results": {"notes": ["Every transition is moved up by 0.47 eV, which makes the least direct gap 1.48 eV, as in HSE06. The band gap in HSE06 is 1.42 eV, and without phonons nothing is absorbed between the two.", "The transition across r²SCAN+rVV10's least direct gap is forbidden or nearly so: its Kane energy 2|p|²/m is under 0.01 eV. The first transition at that point whose mean Kane energy is 1 eV or more lies 2.34 eV higher.", "Some polarisation reaches 1 per μm at 1.48 eV, and at 1.56 eV all of them do, a spread of 0.09 eV. The first polarisation lies at 53° from c and the last at 29° from c, 82° apart.", "Up to 8 eV, the mean ε₂, smoothed by 0.1 eV, has peaks of 2.4 at 1.8 eV, 3.8 at 3.1 eV, 6.0 at 3.9 eV and 6.7 at 6.8 eV.", "Light of 589 nm lies above the direct gap, so the index there is the real part of a complex one, which we haven't tested and which can change fast with the wavelength. The mean index rises by 0.0111 from 656 to 486 nm, for an Abbe number of 143.3, which doesn't count, since the crystal absorbs at or near those wavelengths.", "Sunlight (AM1.5G) offers 32.1 mA/cm² above the band gap of 1.42 eV, of which a film 500 nm thick on a mirror, with no reflection at its front, absorbs 28.8 by direct transitions. With only the radiative loss of a perfect absorber with that gap, a film's efficiency would be 29.7%.", "In a magnet one shift for all transitions is crude, and those within an ion's own shell, which colour many such crystals, are missing. With uranium, spin–orbit coupling could lower the edge by anything from almost nothing to about 1.2 eV, and no value from this spectrum is corrected for that. If p, d or f levels of uranium and Te form a band edge, spin–orbit coupling mixes them, which can brighten a weak or forbidden transition, though not one that parity forbids, and can shrink the spread between polarisations. r²SCAN+rVV10 misplaces the f levels of uranium, so the transitions from or to them are unreliable."]}, "run_times": {"this_property": ["HSE06 single point with band energies, 2 runs (24 atoms, 6 k-points, bands at 8 k-points, spin-polarised): 22 to 28 min each on 32 vCPUs (Intel Xeon).", "PBEsol+U single point, 2 runs (24 atoms, 3 k-points, spin-polarised): 37 to 58 s each on 4 vCPUs (AMD EPYC).", "PBEsol+U search for the lowest filling of the orbitals (24 atoms, 3 k-points, spin-polarised, light settings): 4.5 min on 4 vCPUs (AMD EPYC).", "r²SCAN+rVV10 single point with independent-particle optics, 2 runs (24 atoms, 48 k-points, spin-polarised): 3.3 min (1 k-point for the optics, 88 empty bands) and 89 min (220 empty bands, k·p interpolation between the k-points) on 16 vCPUs (Intel Xeon).", "Together these used 52 vCPU-hours."]}}